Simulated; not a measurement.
{"formula": "Mg15ZnO16", "space_group": "P4/mmm", "property": "Seebeck coefficient against doping and temperature", "of": {"carriers": "holes"}, "method": {"name": "Boltzmann equation at a constant relaxation time, on r²SCAN's bands with spin–orbit coupling", "program": "The DFT code and BoltzTraP2 26.3.1", "known_error": "In our only tests with gaps over 1 eV in r²SCAN, on three oxides and TiCoSb, whose gaps reach 2.2 eV, it fell short of all 14 measured coefficients, typically by a third. Our checks add no k-points between the lines that a note describes, so a value can occasionally be off by several times what they show, above all where many bands cross near an edge, as in a supercell."}, "notes": ["But for a few atoms, the crystal's cell is nearly 16 copies of a smaller one. The smaller cell's bands and phonon branches are folded into this one's zone, so a gap may be direct, or a state or mode lie at Γ, only by that folding.", "Each mass is that of one parabolic band with as many holes and the same conductivity or Seebeck coefficient.", "While one sign of carrier conducts, the coefficient depends on how the relaxation time changes with energy, and not on its length. The second set of values has scattering in proportion to the density of states, which in doped crystals missed measurements by more, nearly always falling short, and sometimes had the wrong sign.", "Doping only moves the Fermi level in the static crystal's bands, which is crude at 10²¹ per cm³. Phonon drag and polarons are left out, and whether the crystal can be so doped or so heated isn't calculated.", "The remaining notes are on the crystal's structure and ground state.", "The gap in r²SCAN is typically 20 to 30% too narrow, by our tests."], "caution": "Some of these results are doubtful; see the notes after them.", "structure": {"cell": {"a": 5.952, "c": 8.418}, "sites": [["Mg", "1a", 0, 0, 0], ["Mg", "1b", 0, 0, 0.5], ["Mg", "1c", 0.5, 0.5, 0], ["Mg", "2e", 0, 0.5, 0.5], ["Mg", "2f", 0, 0.5, 0], ["Mg", "8r", 0.25, 0.25, 0.2501], ["Zn", "1d", 0.5, 0.5, 0.5], ["O", "2g", 0, 0, 0.2497], ["O", "2h", 0.5, 0.5, 0.2471], ["O", "4i", 0, 0.5, 0.2504], ["O", "4j", 0.2499, 0.2499, 0], ["O", "4k", 0.2473, 0.2473, 0.5]], "relaxed_in": "r²SCAN", "starting_structure": "a guess, made by putting other elements into another crystal's structure, and relaxing or resizing it with learned potentials"}, "values": {"net_doping_per_cm3": [1e+18, 1e+19, 1e+20, 1e+21], "seebeck_coefficient_microvolt_per_K": {"300 K": [640, 442, 246, 88], "600 K": [734, 536, 340, 159], "900 K": [793, 594, 397, 208]}, "seebeck_coefficient_with_scattering_by_density_of_states_microvolt_per_K": {"300 K": [610, 412, 212, 21], "600 K": [680, 481, 283, 96], "900 K": [737, 539, 342, 154]}, "seebeck_coefficient_by_axis_microvolt_per_K": {"a": {"300 K": [638, 439, 243, 77], "600 K": [723, 525, 328, 145], "900 K": [781, 582, 385, 196]}, "c": {"300 K": [1008, 808, 597, 296], "600 K": [898, 699, 497, 274], "900 K": [885, 687, 487, 279]}}, "conductivity_over_relaxation_time_1e18_per_ohm_m_s": {"300 K": [0.0092, 0.092, 0.9, 6.6], "600 K": [0.0062, 0.062, 0.61, 5.0], "900 K": [0.0046, 0.046, 0.45, 4.0]}, "conductivity_over_relaxation_time_by_axis_1e18_per_ohm_m_s": {"a": {"300 K": [0.014, 0.14, 1.3, 9.5], "600 K": [0.0087, 0.087, 0.85, 6.7], "900 K": [0.0061, 0.061, 0.6, 5.2]}, "c": {"300 K": [0.00022, 0.0023, 0.027, 0.98], "600 K": [0.0012, 0.012, 0.12, 1.6], "900 K": [0.0016, 0.016, 0.16, 1.7]}}, "fermi_level_below_the_valence_band_top_eV": {"300 K": [-0.14, -0.08, -0.02, 0.08], "600 K": [-0.34, -0.22, -0.1, 0.04], "900 K": [-0.56, -0.38, -0.2, -0.01]}, "conductivity_mass_in_electron_masses": {"300 K": [3.0, 3.1, 3.1, 4.2], "600 K": [4.5, 4.5, 4.6, 5.6], "900 K": [6.1, 6.1, 6.2, 7.0]}, "seebeck_mass_in_electron_masses": {"300 K": [3.1, 3.1, 3.1, 3.1], "600 K": [3.2, 3.2, 3.2, 3.3], "900 K": [3.4, 3.4, 3.4, 3.4]}, "highest_power_factor_over_relaxation_time_1e10_W_per_m_K2_s": {"300 K": 6.3, "600 K": 13, "900 K": 18}, "doping_at_that_power_factor_per_cm3": {"300 K": 3e+20, "600 K": 9e+20, "900 K": 1e+21}, "seebeck_coefficient_at_that_power_factor_microvolt_per_K": {"300 K": 166, "600 K": 170, "900 K": 208}, "gap_of_these_bands_eV": 5.03}, "ground_state": {"method": "r²SCAN", "program": "dft", "energy_above_hull_meV_per_atom": 6, "magnetic_order": "none"}, "notes_on_the_results": {"notes": ["The bands have a gap of 5.03 eV, against a gap of 5.03 eV without spin–orbit coupling.", "Within 0.3 eV of their top, the valence bands have maxima at Γ (one valley), at M (one valley, 0.15 eV lower) and at R (2 valleys, 0.16 eV lower). Valleys with a barrier of under 15 meV between them count as one. Where two bands cross, the interpolation can make the crossing look like a valley.", "The sums count the calculated bands' states within 1.2 eV of the band edges, with BoltzTraP2's limit on the Fermi function's argument (fd._FD_XMAX) set to 60. For the second set, our script finds the mean squared velocity at each energy in bins of 0.005 meV, on up to eight randomly shifted k-meshes.", "BoltzTraP2 interpolated the bands from 206 k-points that symmetry leaves distinct, and misses further points near the edges by about 1 meV. The crystal's lattice planes lie up to 8.4 Å apart, so each k-point near a band edge was put on a line of 12 across the zone, at right angles to those planes. As a check, the sums were repeated with lines of half as many, and with a Fourier series that is smoother from one line to the next, each time with other random shifts. That changes the given tables of Seebeck coefficients and conductivities by 4% or less, with a coefficient's size taken as at least 86 μV/K and at most 500.", "The values without an axis are for grains of all orientations side by side. It can conduct under 5% as well along c as it does at best, so the coefficient there is of little use.", "The highest power factor is sought among the dopings of 10¹⁷ to 10²¹ per cm³ that give the coefficient the carriers' own sign, and leave the Fermi level within 0.5 eV of the gap. At 900 K it is still rising at one of those limits."]}, "run_times": {"this_property": ["r²SCAN+SOC single point with band energies, 3 runs (32 atoms, 36 k-points): from 19 s (bands at 19 k-points) to 39 s (bands at 56 k-points) on 16 vCPUs (AMD EPYC), summing to 80 s.", "r²SCAN+SOC single point with band energies (32 atoms, 36 k-points, bands at 137 k-points): 2.8 min on 16 vCPUs (Intel Xeon).", "BoltzTraP2, band interpolation and Boltzmann transport, 3 runs (32 atoms, 20 bands): from 14 s to 17 s (both of those: 206 irreducible k-points) on 4 vCPUs (AMD EPYC), summing to 46 s.", "BoltzTraP2, band interpolation and search for valleys (32 atoms, 20 bands, 75 irreducible k-points): 2 s on 4 vCPUs (Intel Xeon).", "Together these used 70 vCPU-minutes."]}}